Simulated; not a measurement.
{"formula": "Ge2SbTe4", "space_group": "C2/m", "property": "optical response and colour of a metal", "method": {"name": "r²SCAN+rVV10", "program": "dft", "known_error": "In our tests on 21 metals, its reflectance near 633 nm missed the measured one by 4 percentage points in the median, but by 19 to 28 in copper, TiN and AuAl₂, and in an earlier test by 38 in VN."}, "notes": ["The spectrum is that of independent particles, without local fields or spin–orbit coupling. The free electrons' damping isn't calculated, but taken as 0.1 eV. The transitions between bands are smeared by 0.1 eV, and their lifetimes, which would smooth peaks and dips, are left out.", "A reflectance is a flat surface's at normal incidence, and the colour is that of its mirror reflection in daylight. They and ε are means over polarisations. The film is free-standing and has that mean ε, and the sunlight is AM1.5G. The sphere is far smaller than the wavelength, and a value for a range is a mean over photon energy.", "The lowest plasmon is taken as the first energy at which ε₁ rises through zero with an ε₂ under 2, or under 5 if that zero is sharp. The strongest peak of energy loss can lie far higher. Over 8 eV ε₁ often grazes zero, so the plasmon can be many eV wide, and another zero could have counted. Its energy hasn't been tested against measurement."], "structure": {"cell": {"a": 16.068, "b": 4.076, "c": 7.153, "beta": 115.79}, "sites": [["Ge", "4i", 0.2544, 0, 0.282], ["Sb", "2a", 0, 0, 0], ["Te", "4i", 0.1291, 0, 0.4662], ["Te", "4i", 0.3694, 0, 0.04]], "relaxed_in": "r²SCAN+rVV10", "starting_structure": "a calculated one from the Alexandria database"}, "values": {"unscreened_plasma_energy_of_free_electrons_eV": 3.02, "least_unscreened_plasma_energy_over_polarisations_eV": 2.72, "polarisation_of_plasmon_and_onset": "in the direction in which the crystal conducts best", "lowest_plasmon_eV": 16.4, "interband_onset_eV": null, "reflectance_percent": {"450 nm": 61, "550 nm": 59, "633 nm": 56, "650 nm": 56}, "permittivity_at_633_nm": {"ε1": 11, "ε2": 30}, "interband_ε2": {"0.5 eV": 16, "0.75 eV": 12, "1 eV": 17, "1.25 eV": 23, "1.5 eV": 27, "2 eV": 30, "3 eV": 17, "5 eV": 7.9}, "colour_CIELAB": {"L*": 81, "a*": -2, "b*": -2, "C*": 3}, "sunlight_absorbed_by_an_opaque_piece_percent": 45, "daylight_through_a_10_nm_film_percent": 13, "width_of_hyperbolic_range_eV": 0.0, "absorption_of_a_small_sphere_in_water_um2_per_um3": {"400 to 700 nm": 10, "700 to 1350 nm": 2.9}, "mean_interband_ε2_from_800_to_2500_nm": 18}, "ground_state": {"method": "r²SCAN+rVV10", "program": "dft", "energy_above_hull_meV_per_atom": 87, "magnetic_order": "none"}, "notes_on_the_results": {"notes": ["The free electrons' plasma energy is 3.02 eV (3.3 nearly perpendicular to the bc plane, 3.0 along b and 2.7 at 8° from c). The plasmon is given for light polarised in the direction in which the crystal conducts best. That polarisation's ε₁ first rises through zero at 0.62 eV, but with an ε₂ of 17 that is too damped to count as a plasmon. The lowest zero that is sharp, or has little loss, is the plasmon at 16.40 eV.", "Up to 8 eV, the mean ε₂ of the transitions between bands has a local peak of 32 at 2.3 eV. For light polarised in the direction in which the crystal conducts best, the ε₂ of the transitions between bands is already over 1 at 0.3 eV, the lowest energy that is looked at, so no onset is given. A clear window, in which it stays under 1 just above the plasmon, is looked for only where the plasmon lies under 5 eV.", "At 633 nm, depending on the polarisation, the reflectance runs from 51 to 60%, a contrast of 9 points.", "The absorption of a small sphere of it in water has no strong, clear peak between 0.5 and 5 eV, but rises to 66 μm² per μm³ by 5 eV. The sphere's plasmon needs ε₁ near −3.5 and a small ε₂.", "From 2.09 eV to 2.58 eV, ε₁ is negative for one polarisation and positive for another, and that is the widest of several such stretches. But to count as hyperbolic it has to be larger in size than ε₂ in both, and no such range is 0.05 eV wide. Within that stretch it comes nearest at 2.47 eV, where ε is −6.6 + 32i at 48° from c and 8.5 + 39i at 22° from a."]}, "run_times": {"this_property": ["r²SCAN+rVV10 single point with independent-particle optics (7 atoms, 288 k-points, 58 empty bands): 8.1 min on 16 vCPUs (AMD EPYC)."]}}